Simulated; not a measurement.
{"formula": "BaCu4S3", "space_group": "Cmcm", "property": "Seebeck coefficient against doping and temperature", "of": {"carriers": "holes"}, "method": {"name": "Boltzmann equation at a constant relaxation time, on HSE06's bands with spin–orbit coupling, as our own script fitted them to its levels and r²SCAN's", "program": "The DFT code and BoltzTraP2 26.3.1", "known_error": "In our tests on 16 doped crystals with gaps under 1 eV in r²SCAN, it missed 66 measured coefficients by 20 μV/K in the median, and nine in ten by under 70. Our checks add no k-points between the lines that a note describes, so a value can occasionally be off by several times what they show, above all where many bands cross near an edge, as in a supercell."}, "notes": ["Each mass is that of one parabolic band with as many holes and the same conductivity or Seebeck coefficient. Those are of the holes alone, and count the undoped crystal's own among them.", "The values without an axis are for grains of all orientations side by side.", "While one sign of carrier conducts, the coefficient depends on how the relaxation time changes with energy, and not on its length. The second set of values has scattering in proportion to the density of states, which in doped crystals missed measurements by more, nearly always falling short, and sometimes had the wrong sign.", "The highest power factor is sought among the dopings of 10¹⁷ to 10²¹ per cm³ that give the coefficient the carriers' own sign, and leave the Fermi level within 0.5 eV of the gap.", "Doping only moves the Fermi level in the static crystal's bands, which is crude at 10²¹ per cm³. Phonon drag and polarons are left out, and whether the crystal can be so doped or so heated isn't calculated.", "The remaining notes are on the crystal's structure and ground state.", "r²SCAN puts Cu's and Ag's filled d levels too high, so such a compound's gap is typically 0.6 to 1.1 eV too narrow, and can close."], "caution": "Some of these results are doubtful; see the notes after them.", "values": {"net_doping_per_cm3": [1e+18, 1e+19, 1e+20, 1e+21], "seebeck_coefficient_microvolt_per_K": {"300 K": [446, 253, 93, 25], "600 K": [539, 342, 161, 53], "900 K": [534, 399, 211, 81]}, "seebeck_coefficient_with_scattering_by_density_of_states_microvolt_per_K": {"300 K": [397, 206, 57, 0], "600 K": [483, 287, 109, -1], "900 K": [394, 335, 148, 8]}, "seebeck_coefficient_by_axis_microvolt_per_K": {"a": {"300 K": [446, 252, 93, 27], "600 K": [539, 343, 161, 55], "900 K": [574, 401, 213, 82]}, "b": {"300 K": [445, 251, 92, -14], "600 K": [531, 334, 149, 2], "900 K": [441, 376, 184, 31]}, "c": {"300 K": [450, 256, 97, null], "600 K": [544, 348, 166, 57], "900 K": [390, 403, 217, 93]}}, "conductivity_over_relaxation_time_1e18_per_ohm_m_s": {"300 K": [0.06, 0.6, 5.5, 34], "600 K": [0.055, 0.54, 5.1, 33], "900 K": [0.053, 0.49, 4.6, 32]}, "conductivity_over_relaxation_time_by_axis_1e18_per_ohm_m_s": {"a": {"300 K": [0.14, 1.4, 13, 84], "600 K": [0.13, 1.3, 12, 81], "900 K": [0.12, 1.1, 11, 76]}, "b": {"300 K": [0.018, 0.18, 1.6, 4.8], "600 K": [0.016, 0.16, 1.5, 5.0], "900 K": [0.015, 0.13, 1.2, 4.9]}, "c": {"300 K": [0.022, 0.22, 2.1, null], "600 K": [0.021, 0.21, 2.0, 14], "900 K": [0.023, 0.19, 1.9, 14]}}, "undoped_seebeck_coefficient_microvolt_per_K": {"600 K": -98, "900 K": -73}, "undoped_seebeck_coefficient_with_scattering_by_density_of_states_microvolt_per_K": {"600 K": -463, "900 K": -330}, "undoped_seebeck_coefficient_by_axis_microvolt_per_K": {"a": {"600 K": 392, "900 K": 290}, "b": {"600 K": -439, "900 K": -332}, "c": {"600 K": -608, "900 K": -444}}, "undoped_conductivity_over_relaxation_time_1e18_per_ohm_m_s": {"600 K": 0.0007, "900 K": 0.022}, "undoped_conductivity_over_relaxation_time_by_axis_1e18_per_ohm_m_s": {"a": {"600 K": 0.001, "900 K": 0.031}, "b": {"600 K": 0.00035, "900 K": 0.011}, "c": {"600 K": 0.00073, "900 K": 0.023}}, "undoped_carriers_of_each_sign_per_cm3": {"600 K": 5500000000000000.0, "900 K": 1.8e+17}, "fermi_level_below_the_valence_band_top_eV": {"300 K": [-0.07, 0.0, 0.1, 0.4], "600 K": [-0.2, -0.07, 0.08, 0.38], "900 K": [-0.35, -0.17, 0.03, 0.36]}, "conductivity_mass_in_electron_masses": {"300 K": [0.47, 0.47, 0.51, 0.82], "600 K": [0.52, 0.52, 0.55, 0.84], "900 K": [0.58, 0.58, 0.61, 0.89]}, "seebeck_mass_in_electron_masses": {"300 K": [0.69, 0.69, 0.72, 0.83], "600 K": [0.71, 0.71, 0.73, 0.89], "900 K": [0.74, 0.74, 0.76, 0.94]}, "highest_power_factor_over_relaxation_time_1e10_W_per_m_K2_s": {"300 K": 5.1, "600 K": 13, "900 K": 23}, "doping_at_that_power_factor_per_cm3": {"300 K": 5e+19, "600 K": 1e+20, "900 K": 3e+20}, "seebeck_coefficient_at_that_power_factor_microvolt_per_K": {"300 K": 136, "600 K": 145, "900 K": 144}, "gap_of_these_bands_eV": 0.88}, "structure": {"cell": {"a": 3.93, "b": 14.476, "c": 10.099}, "sites": [["Ba", "4c", 0, 0.2544, 0.25], ["Cu", "8f", 0, 0.092, 0.5218], ["Cu", "8f", 0, 0.5026, 0.1267], ["S", "4c", 0, 0.9422, 0.25], ["S", "8f", 0, 0.3504, 0.5513]], "relaxed_in": "r²SCAN", "starting_structure": "a measured one from the Crystallography Open Database"}, "ground_state": {"method": "r²SCAN", "program": "dft", "energy_above_hull_meV_per_atom": 9, "magnetic_order": "none"}, "notes_on_the_results": {"notes": ["The bands are r²SCAN's, corrected by a fit to HSE06's own levels at 39 k-points. Near the edges the fit misses a point that is left out of it by about 5 meV, on average.", "The bands have a gap of 0.88 eV, against a gap of 0.19 eV in r²SCAN with spin–orbit coupling. HSE06 was made self-consistent on a thin k-mesh, which can widen a narrow gap by about 0.05 eV.", "Within 0.3 eV of their top, the valence bands have maxima at Γ (one valley).", "The sums count the calculated bands' states within 1.2 eV of the band edges, with BoltzTraP2's limit on the Fermi function's argument (fd._FD_XMAX) set to 60. For the second set, our script finds the mean squared velocity at each energy in bins of 0.005 meV, on up to eight randomly shifted k-meshes.", "BoltzTraP2 interpolated the bands from 365 k-points that symmetry leaves distinct, and misses further points near the edges by about 1 meV. The crystal's lattice planes lie up to 10.1 Å apart, so each k-point near a band edge was put on a line of 12 across the zone, at right angles to those planes. As a check, the sums were repeated with lines of half as many, and with a Fourier series that is smoother from one line to the next, each time with other random shifts. That changes the given tables of Seebeck coefficients and conductivities by 4% or less, with a coefficient's size taken as at least 86 μV/K and at most 500. Any that it changes by over 5%, or doesn't give, is null, as is an axis's coefficient wherever its conductivity is. So is any mass or power factor that rests on one, or itself changes by over 10%, or whose best doping isn't settled.", "The undoped crystal's own electrons and holes change the coefficient by 10 μV/K or more up to 10¹⁸ per cm³ at 900 K, and the second set's often at heavier doping and lower temperature too. Those values hang on the gap, and on giving electrons and holes the same relaxation time.", "The undoped values hang on the gap, and the coefficient above all on the assumption that electrons and holes have the same relaxation time. At 600 K they hold only for a perfect crystal, since a real one's defects can outnumber so few carriers. At 300 K so few carriers cross the gap that they aren't given."]}, "run_times": {"this_property": ["r²SCAN+SOC single point with band energies, 10 runs (16 atoms, 81 k-points): from 19 s (bands at 9 k-points) to 1.7 min (bands at 72 k-points) on 16 vCPUs, summing to 6.9 min.", "Gaussian-process model of a hybrid's correction to the bands, 3 runs: 1 to 2 s each on 4 vCPUs (AMD EPYC), summing to 5 s.", "HSE06+SOC single point with band energies, 5 runs (16 atoms, 20 k-points, bands at 6 k-points, light settings): 1.8 to 4.9 min each on 32 vCPUs, summing to 14 min.", "BoltzTraP2, band interpolation and Boltzmann transport, 3 runs (16 atoms, 10 bands): from 26 s (285 irreducible k-points) to 29 s (365 irreducible k-points) on 4 vCPUs (AMD EPYC), summing to 83 s.", "BoltzTraP2, band interpolation and search for valleys (16 atoms, 10 bands, 153 irreducible k-points): 7 s on 4 vCPUs (AMD EPYC).", "Together these used 9.2 vCPU-hours."]}}